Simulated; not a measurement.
{"fragment": "H", "formula": "H", "covered_by": "CH3*, 8 in the cell, or 7.2 a nm²", "face": "Mo(321)", "about": "Part of a network of reactions for the thermal atomic layer deposition of Mo on itself. The slab was cut from the crystal at rev-vdW-DF2's lattice (a = 3.149 Å), and is 8.2 Å thick, with its lowest 45% of atoms held. It has narrow (110) terraces, between close-packed steps. In rev-vdW-DF2's tests of this slab with Cl, CO and an adatom, a finer k-mesh than the energies' moved an energy of adsorption by up to 0.02 eV (0.9%), a wider cell (where the site was the same) by 0.010 eV (0.5%), and more held layers by 0.007 eV (0.4%), where the percentages are of those energies' mean size.", "method": "Plane-wave PAW DFT in our DFT code. rev-vdW-DF2 made the structures and vibrations, from starts that learned potentials proposed, and r²SCAN+rVV10, optB88-vdW and RPBE are single points on those structures. optB88-vdW is close kin to rev-vdW-DF2, so their agreement shows little. RPBE has no dispersion, so it binds large fragments too weakly, to the slab and to each other. A star marks what is adsorbed. Energies are electronic, with no zero-point energy unless they say so. PET-MAD ran with D3 dispersion. The slab is Mo66, with its lowest 30 atoms held, in a cell of 1.11 nm² by 25 Å, with a dipole correction. Its k-mesh is 2×2 shifted for structures and 3×3 for energies, which are extrapolated from a Gaussian smearing of 0.2 eV. Each energy had a search for lower electronic states. rev-vdW-DF2's also tested for a magnet, and the other methods have spin only where it found one. In a bond or a structure the slab's atoms are marked (s) and the layer's (l), and z is from the slab's highest atom under the layer alone. Atoms count as bonded within 1.22 times the sum of their covalent radii plus 0.1 Å, and hollows of different stacking aren't told apart. Wavenumbers are with the slab held still, so by the reduced mass the stretch of a bond to one of its atoms is too low, by up to about half where that atom is much the lighter. The layer is held still too, so the stretch of a heavy atom's bond to one of its light atoms can be several times too low. The layer's copies are spectators, and whatever the equation names is added to them. Every structure has that same count, which stay whole on the slab but are arranged anew, and its energy is taken against the layer alone, as its own search arranged it, which needn't be the lowest way. What is added can squeeze the spectators into the rest of a small cell, which can cost more than on a wide face at this coverage. Only a metal atom that is added, bare or in a complex, may bond to spectators, and not if one of its ligands is their like. Any other bond to one counts as another species, and so as another step. Whether such a layer would form, or last at a process's temperature, isn't tested here.", "the_layer_alone_in_rev-vdW-DF2": {"copies_by_their_bonds": {"C to 2 Mo": 6, "C to 3 Mo": 2}}, "known_errors": ["Against 9 binding energies of H, O and small molecules on Ru, Rh and Ir, derived from measurements, the mean absolute error was 0.33 eV (29% of the mean size) in rev-vdW-DF2, 0.49 (43%) in r²SCAN+rVV10, 0.33 (29%) in optB88-vdW and 0.29 (25%) in RPBE. In rev-vdW-DF2, all of them were too strong. RPBE's error is mostly that of NH₃ and two alkanes, which it binds too weakly or not at all. In rev-vdW-DF2, 7 differences between them of over 0.2 eV (0.61 on average) were 25% off, and 100% had the right sign. So rev-vdW-DF2 missed our pass mark (0.2 eV and 25%, with differences under 50% off and 85% right in sign). Trends between faces are barely tested. No measured case had a halogen, a precursor or a large ligand, or was on Mo or a compound.", "That check is of clean faces. Among spectators only two values were checked, water's binding among O on Ru and CO's barrier to burning among O on Rh (with 0.44 of a layer, against the measured 0.5), and the mean absolute error was 0.18 eV (20% of the mean size) in rev-vdW-DF2, 0.33 (37%) in r²SCAN+rVV10, 0.18 (21%) in optB88-vdW and 0.27 (30%) in RPBE. These are too few for a pass.", "A lower arrangement may exist. A fragment that is no step's reactant has seldom had such a start.", "Of 161 random states and tops on covered faces, a search twice as long from another seed found one lower by over 0.1 eV for 29 (18%), by 1.12 eV at most, and only a higher one for 25. It found one for 1 of the 2 that had none.", "In 14 random cases with no spin in the narrower cells, VASP's r²SCAN+rVV10 gave the saddles' heights over their two ends within 0.008 eV of this program's on average (1.0% of their mean size), and 0.04 eV at worst."], "search": "The learned potential PET-MAD relaxed 68 starts, and then 32 changes to the lowest. Some were set aside, as a spectator rose out of contact with the slab (5 starts). Another learned potential relaxed the lowest again. DFT relaxed 5 of the proposed structures.", "reaction": "0.5 H2(g) → H*", "its_energy_eV": {"covered": {"rev-vdW-DF2": -0.73, "r²SCAN+rVV10": -0.84, "optB88-vdW": -0.7, "RPBE": -0.58, "range": "0.26 eV, 36% of their mean size (0.14 eV without RPBE)", "signs": "agree"}, "clean": {"rev-vdW-DF2": -0.77, "r²SCAN+rVV10": -0.9, "optB88-vdW": -0.75, "RPBE": -0.69}}, "rise_from_the_clean_face_eV": {"rev-vdW-DF2": 0.03, "r²SCAN+rVV10": 0.06, "optB88-vdW": 0.05, "RPBE": 0.11, "range": "0.08 eV, of values near zero (0.03 eV without RPBE)", "signs": "too near zero to tell"}, "in_rev-vdW-DF2": {"bonded": "H to 3 Mo", "bonded_on_the_clean_face": "H to 2 Mo", "bonds_to_the_slab_Å": {"H1–Mo(s)": [1.96, 2.0, 2.03]}, "bader_charge_e": -0.47, "work_function_eV": {"the_layer_alone": 3.82, "with_it": 3.8}, "wavenumbers_cm-1": "817 882 1110", "to_the_nearest_spectators_Å": ["H1–H(l) 2.95", "H1–H(l) 3.01", "H1–H(l) 3.34"], "structure_Å": "H1 0.00 0.00 -0.10; Mo(s) -1.16 -0.73 -1.56; Mo(s) -0.15 1.78 -0.89; Mo(s) 1.85 -0.17 -0.92; H(l) -2.41 0.06 1.61; H(l) 0.26 -2.50 1.56; H(l) 2.39 1.04 1.99"}, "run_times": ["a search for a fragment's layers with the learned potential PET-MAD (138 atoms): 4,027 s on 16 vCPUs (AMD EPYC).", "anneals by molecular dynamics, and relaxations with a learned potential, and not DFT (98 atoms): 57 s on one shared H100.", "relaxations with a learned potential, and not DFT, 2 runs (98 to 99 atoms): 1 to 3 s each on one shared H100.", "rev-vdW-DF2 relaxation of a slab in our DFT code, 10 runs (98 to 99 atoms): 71 to 229 s each on 16 vCPUs (AMD EPYC, Intel Xeon).", "rev-vdW-DF2 single point on a slab in our DFT code, with a search for lower electronic states, 3 runs (98 to 99 atoms): 35 to 423 s each on 16 vCPUs (AMD EPYC).", "a search for a fragment's poses with the learned potential PET-MAD (67 atoms): 62 s on 16 vCPUs (AMD EPYC).", "a search for a fragment's poses among spectators with the learned potential PET-MAD (99 atoms): 294 s on 16 vCPUs (Intel Xeon).", "r²SCAN+rVV10 single point on a slab in our DFT code, with a search for lower electronic states, 2 runs (98 to 99 atoms): 167 to 221 s each on 16 vCPUs (AMD EPYC).", "optB88-vdW single point on a slab in our DFT code, with a search for lower electronic states, 2 runs (98 to 99 atoms): 85 to 98 s each on 16 vCPUs (AMD EPYC, Intel Xeon).", "RPBE single point on a slab in our DFT code, with a search for lower electronic states, 2 runs (98 to 99 atoms): 46 to 78 s each on 16 vCPUs (AMD EPYC).", "rev-vdW-DF2 force constants of an adsorbate by finite differences in our DFT code (99 atoms): 81 s on 16 vCPUs (AMD EPYC)."]}